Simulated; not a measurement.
{"formula": "CrCoRuGa", "space_group": "F-43m", "property": "plasma frequency and Fermi velocity", "method": {"name": "r²SCAN", "program": "The DFT code and BoltzTraP2 26.3.1", "known_error": "In our tests on 28 metals, its plasma frequencies missed the measured ones by 13% in the median and were mostly too high, most of all in the magnets Fe and FeSn, at 1.7 and 2.6 times the measured."}, "notes": ["BoltzTraP2 interpolated the bands from 512 irreducible k-points. The sums over the Fermi surface are at 300 K, without spin–orbit coupling, averaged over magnetic domains. The plasma frequency is Drude's, unscreened. All electrons are taken to have one mean free path λ, which isn't calculated. Correlations that make electrons heavier are left out.", "These are the figures of the magnetic order that is given, and can change much with that order.", "The remaining notes are on the crystal's structure and ground state.", "r²SCAN puts the magnetic metals Cr, Fe and Co too low in energy beside many of their compounds, so one that has been made can seem unstable, most of all where that element is among its competing phases.", "r²SCAN can give a metal moments that are too large, or that the real one lacks, and can choose the wrong order."], "caution": "Some of these results are doubtful; see the notes after them.", "values": {"plasma_frequency_eV": 0.39, "rms_fermi_velocity_1e5_m_per_s": 1.25, "resistivity_times_mean_free_path_1e-16_ohm_m2": 449}, "structure": {"cell": {"a": 5.857}, "sites": [["Cr", "4a", 0, 0, 0], ["Co", "4c", 0.25, 0.25, 0.25], ["Ru", "4d", 0.75, 0.75, 0.75], ["Ga", "4b", 0.5, 0.5, 0.5]], "relaxed_in": "r²SCAN", "starting_structure": "a calculated one from the Open Quantum Materials Database"}, "ground_state": {"method": "r²SCAN", "program": "dft", "energy_above_hull_meV_per_atom": 36, "magnetic_order": "antiferromagnetic"}, "notes_on_the_results": {"notes": ["On their own k-mesh, these sums have 0.048 states per eV and atom at the Fermi level.", "In this method it has few carriers, whose number rests on a slight overlap of the bands, so these figures are only rough.", "The remaining notes are on the crystal's structure and ground state.", "In its magnetic order, a distortion shifts atoms by up to 0.02 Å, which is averaged out in the structure that is given."]}, "run_times": {"this_property": ["r²SCAN single point with band energies, 5 runs (8 atoms, 864 k-points, spin-polarised): from 13 s (bands at 98 k-points) to 36 s (bands at 320 k-points) on 16 vCPUs (AMD EPYC), summing to 2.2 min.", "BoltzTraP2, band interpolation and Boltzmann transport, 3 runs (8 atoms, 10 bands): from 5 s (98 irreducible k-points) to 6 s (512 irreducible k-points) on 4 vCPUs (AMD EPYC), summing to 16 s.", "Together these used 36 vCPU-minutes."]}}